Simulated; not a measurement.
{"formula": "In4Sn3O12", "space_group": "P1", "property": "pair of antisites", "of": {"defect": "In and Sn on each other's sites", "charge": 0}, "method": {"name": "r²SCAN supercell, relaxed in a fixed cell", "program": "dft", "known_error": "It wasn't checked against measurement; in seven tests a larger cell changed it by up to 0.34 eV, and may change it by more where the two atoms aren't neighbours or leave their sites."}, "notes": ["Two nearby atoms of unlike elements, from among In and Sn, were exchanged in a supercell of 114 atoms that repeats every 11.4 Å, and all atoms were relaxed in the fixed cell.", "Only the neutral defect was calculated, though in a crystal with a gap a charged one may cost less.", "An element's sites are numbered in the order in which the structure lists them.", "The values leave out spin–orbit coupling.", "The remaining notes are on the crystal's structure and ground state.", "The gap of an oxide of Zn, Cd, In or tetravalent Sn in r²SCAN is often half the real one."], "structure": {"cell": {"a": 6.184, "b": 6.242, "c": 6.273, "alpha": 99.47, "beta": 99.46, "gamma": 99.46}, "sites": [["In", "1a", 0, 0, 0], ["In", "1a", 0.0924, 0.5525, 0.2547], ["In", "1a", 0.5343, 0.2897, 0.18], ["In", "1a", 0.7058, 0.8153, 0.4666], ["Sn", "1a", 0.2558, 0.0831, 0.5444], ["Sn", "1a", 0.3968, 0.6902, 0.8627], ["Sn", "1a", 0.7922, 0.3746, 0.7243], ["O", "1a", 0.0781, 0.5859, 0.9063], ["O", "1a", 0.2159, 0.2647, 0.294], ["O", "1a", 0.3022, 0.7595, 0.5544], ["O", "1a", 0.3403, 0.0032, 0.9568], ["O", "1a", 0.4521, 0.373, 0.7511], ["O", "1a", 0.478, 0.6252, 0.1739], ["O", "1a", 0.574, 0.105, 0.4609], ["O", "1a", 0.7147, 0.7684, 0.8058], ["O", "1a", 0.8106, 0.2736, 0.0248], ["O", "1a", 0.8144, 0.4975, 0.4479], ["O", "1a", 0.9856, 0.1179, 0.6822], ["O", "1a", 0.9841, 0.8667, 0.2874]], "relaxed_in": "r²SCAN", "starting_structure": "a calculated one from the Materials Project"}, "values": {"energy_to_exchange_two_nearby_atoms_eV": 0.0}, "ground_state": {"method": "r²SCAN", "program": "dft", "energy_above_hull_meV_per_atom": 40, "magnetic_order": "none"}, "notes_on_the_results": {"notes": ["The cheapest pair is In3–Sn1 (3.37 Å), whose exchange takes 0.00 eV.", "The mean distance to the atoms that were nearest to each site goes from 2.19 to 2.09 Å with Sn on In3's site (6 O) and from 2.11 to 2.20 Å with In on Sn1's site (6 O, which end at 2.11 to 2.28 Å).", "The crystal's gap in r²SCAN is 1.79 eV, and the swap leaves no level deep in it, and no free electrons or holes.", "A learned potential (PET-OMat) gave DFT its first guesses, and found no other low minimum by pushing the atoms around this pair, leaving aside any in which it goes back. Also relaxed: In1–Sn1 (3.44 Å), 0.02 eV higher; In3–Sn3 (3.44 Å), 0.03 eV higher; In1–Sn3 (3.42 Å), 0.04 eV higher; In3–Sn3 (3.57 Å), 0.06 eV higher; In2–Sn3 (3.44 Å), 0.09 eV higher; In1–Sn1 (3.56 Å), 0.10 eV higher; In4–Sn1 (3.45 Å), 0.11 eV higher; In2–Sn1 (3.41 Å), 0.11 eV higher; In2–Sn1 (3.88 Å), 0.12 eV higher; In4–Sn3 (3.48 Å), 0.13 eV higher; In2–Sn3 (3.94 Å), 0.13 eV higher; In1–Sn3 (3.91 Å), 0.14 eV higher; and 10 more."]}, "run_times": {"this_property": ["The learned potential PET-OMat, relaxations of a supercell with an antisite pair (114 atoms, 23 defect positions): 2.3 min on 16 vCPUs (AMD EPYC).", "r²SCAN relaxation in a fixed cell, 24 runs (114 atoms, 4 k-points): from 36 s (4 steps) to 3.1 min (5 steps) on 16 vCPUs (AMD EPYC), summing to 20 min.", "r²SCAN single point, 61 runs (114 atoms): from 34 s (4 k-points, spin-polarised) to 2.5 min (12 k-points) on 16 vCPUs (AMD EPYC), summing to 60 min.", "r²SCAN single point, 2 runs (19 atoms): 14 s (24 k-points) and 32 s (72 k-points) on 4 vCPUs (AMD EPYC).", "Together these used 22 vCPU-hours.", "Its runs, timed or not, include those on the perfect crystal."]}}